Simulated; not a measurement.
{"formula": "LaMnGa3", "space_group": "I-4m2", "property": "plasma frequency and Fermi velocity", "method": {"name": "r²SCAN", "program": "The DFT code and BoltzTraP2 26.3.1", "known_error": "In our tests on 28 metals, its plasma frequencies missed the measured ones by 13% in the median and were mostly too high, most of all in the magnets Fe and FeSn, at 1.7 and 2.6 times the measured."}, "notes": ["BoltzTraP2 interpolated the bands from 180 irreducible k-points. The sums over the Fermi surface are at 300 K, without spin–orbit coupling. The plasma frequency is Drude's, unscreened. All electrons are taken to have one mean free path λ, which isn't calculated. Correlations that make electrons heavier are left out.", "These are the figures of the magnetic order that is given, and can change much with that order.", "The remaining notes are on the crystal's structure and ground state.", "r²SCAN can give a metal moments that are too large, or that the real one lacks, and can choose the wrong order."], "values": {"plasma_frequency_eV": 3.63, "rms_fermi_velocity_1e5_m_per_s": 5.24, "resistivity_times_mean_free_path_1e-16_ohm_m2": 21.4, "lowest_plasma_frequency_eV": 3.46, "highest_plasma_frequency_eV": 3.71, "resistivity_times_mean_free_path_along_best_axis_1e-16_ohm_m2": 20.0, "resistivity_times_mean_free_path_along_worst_axis_1e-16_ohm_m2": 22.2, "spin_polarisation_of_current_percent": 20}, "structure": {"cell": {"a": 4.268, "c": 10.99}, "sites": [["La", "2a", 0, 0, 0], ["Mn", "2c", 0, 0.5, 0.25], ["Ga", "2d", 0, 0.5, 0.75], ["Ga", "4e", 0, 0, 0.3848]], "relaxed_in": "r²SCAN", "starting_structure": "a calculated one from the Alexandria database"}, "ground_state": {"method": "r²SCAN", "program": "dft", "energy_above_hull_meV_per_atom": 7, "magnetic_order": "ferromagnetic"}, "notes_on_the_results": {"notes": ["The plasma frequency is 3.71 eV in the ab plane and 3.46 along c, with a root mean square of 3.63.", "The resistivity times λ is 22.2 × 10⁻¹⁶ Ω m² in the ab plane and 20.0 along c, with a harmonic mean of 21.4.", "The mean plasma frequency is 2.81 eV for the majority spin and 2.29 eV for the minority spin, which add in squares. In these sums the two spins have 0.13 and 0.24 states per eV and atom, with root-mean-square velocities of 6.80 and 4.13 × 10⁵ m/s. With one relaxation time, the current's spin polarisation is 20%, in favour of the majority spin."]}, "run_times": {"this_property": ["r²SCAN single point with band energies (5 atoms, 864 k-points, bands at 89 k-points, spin-polarised): 38 s on 4 vCPUs (AMD EPYC).", "r²SCAN single point with band energies, 2 runs (5 atoms, 864 k-points, spin-polarised): 17 s (bands at 180 k-points) and 19 s (bands at 320 k-points) on 16 vCPUs (AMD EPYC).", "BoltzTraP2, band interpolation and Boltzmann transport, 2 runs (5 atoms, 6 bands): 11 s (89 irreducible k-points) and 13 s (180 irreducible k-points) on 4 vCPUs (AMD EPYC).", "Together these used 14 vCPU-minutes."]}}